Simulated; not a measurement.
{"formula": "GaTaO4", "space_group": "C2/m", "property": "lattice thermal conductivity", "of": {"temperature_K": 300}, "method": {"name": "the phonons' Boltzmann equation with three-phonon, four-phonon and isotope scattering, and wave-like tunnelling between branches, on forces from r²SCAN", "program": "The DFT code, phono3py 4.13 and FourPhonon 1.3, with our own scripts for the force constants", "known_error": "In our test of r²SCAN near 300 K on 44 crystals that are bonded in three dimensions, it lay typically 13% above single crystals' measured values and 50% above polycrystals', and one in ten was off by a factor of 2."}, "notes": ["The crystal is taken as perfectly ordered, and any mixing of its elements on one kind of site, as in a solid solution, would usually lower the conductivity, and greatly if their masses differ widely.", "The conductivity is a mean over directions, for the perfect lattice as it is at 0 K, whether or not that survives to this temperature.", "The force constants were fitted to the forces in 118 randomly displaced supercells, with Born charges found by perturbation theory with r²SCAN.", "The strongest bonds set the cubic forces' share, which says little of a loosely held atom.", "The carriers' medians are weighted by the heat that each mode carries, and that of the free path needn't be the product of the other two. These medians follow whichever modes still carry the heat, so more scattering can raise them.", "Branches are counted from the lowest at each wavevector.", "The phonons' mesh has 910 wavevectors, and a listed mode's share of the heat is that of all its equivalent wavevectors together. The modes nearest Γ also stand for the longer waves that the mesh misses, so their shares, and those of the lowest frequencies, depend on the mesh.", "Tunnelling between branches is in the conductivity, and is left out of the shares of the heat and of the medians.", "Wavevectors q are in the reciprocal axes of the conventional cell.", "The values leave out spin–orbit coupling.", "The remaining notes are on the crystal's structure and ground state.", "In a wide-gap oxide of Ti, V, Nb, Ta, Mo or W, the gap in r²SCAN is typically 0 to 15% below the measured edge of absorption, by our tests."], "caution": "The crystal's structure or ground state is in some doubt; see the notes after the results.", "structure": {"cell": {"a": 12.487, "b": 3.753, "c": 6.683, "beta": 106.94}, "sites": [["Ga", "4i", 0.0938, 0, 0.1951], ["Ta", "4i", 0.1911, 0, 0.769], ["O", "4i", 0.0647, 0, 0.8818], ["O", "4i", 0.1259, 0, 0.4925], ["O", "4i", 0.2722, 0, 0.1543], ["O", "4i", 0.3556, 0, 0.7932]], "relaxed_in": "r²SCAN", "starting_structure": "a calculated one from the Alexandria database"}, "values": {"conductivity_W_per_m_K": 7.3, "conductivity_by_axis_W_per_m_K": {"a": 6.2, "b": 8.4, "c": 7.1}, "isotopically_pure_conductivity_W_per_m_K": 7.3, "conductivity_in_100_nm_grains_W_per_m_K": 4.5, "conductivity_by_axis_within_one_100_nm_grain_W_per_m_K": {"a": 3.4, "b": 5.8, "c": 4.3}, "frequency_below_which_heat_is_carried_in_100_nm_grains_cm-1": {"50%": 80, "90%": 269}, "percent_of_heat_by_the_lowest_three_branches_in_100_nm_grains": 62, "lattice_thermal_diffusivity_mm2_per_s": 2.9, "isochoric_heat_capacity_MJ_per_m3_K": 2.47, "heat_carriers": {"median_free_path_nm": 48, "median_speed_km_per_s": 2.7, "median_lifetime_ps": 14, "percent_of_heat_capacity_that_carries_half_the_heat": 0.76}, "frequency_below_which_heat_is_carried_cm-1": {"50%": 56, "90%": 194}, "percent_of_heat_by_frequency_cm-1": {"0 to 50": 44, "50 to 100": 31, "100 to 150": 10, "150 to 200": 5, "200 to 250": 2, "250 to 300": 2, "over 300": 5}, "percent_of_heat_by_branch": {"1": 34, "2": 24, "3": 18, "4": 2, "5": 3, "6": 3, "7 to 36": 16}, "modes_that_carry_the_most_heat": [{"branch": 1, "at": "q = (1/5, 0, 0)", "equivalent_wavevectors": 2, "frequency_cm-1": 14, "speed_km_per_s": 2.5, "lifetime_ps": 540, "percent_of_heat": 4.1}, {"branch": 1, "at": "q = (0, 0, 1/7)", "equivalent_wavevectors": 2, "frequency_cm-1": 20, "speed_km_per_s": 2.7, "lifetime_ps": 220, "percent_of_heat": 2.9}, {"branch": 2, "at": "q = (0, 0, 1/7)", "equivalent_wavevectors": 2, "frequency_cm-1": 21, "speed_km_per_s": 2.8, "lifetime_ps": 210, "percent_of_heat": 2.8}, {"branch": 1, "at": "q = (0, 1/13, 0)", "equivalent_wavevectors": 2, "frequency_cm-1": 17, "speed_km_per_s": 2.6, "lifetime_ps": 200, "percent_of_heat": 2.3}, {"branch": 1, "at": "q = (1/5, 0, −1/7)", "equivalent_wavevectors": 2, "frequency_cm-1": 24, "speed_km_per_s": 3.0, "lifetime_ps": 160, "percent_of_heat": 2.3}, {"branch": 3, "at": "q = (1/5, 0, 0)", "equivalent_wavevectors": 2, "frequency_cm-1": 34, "speed_km_per_s": 6.0, "lifetime_ps": 49, "percent_of_heat": 2.2}, {"branch": 3, "at": "q = (1/5, 1/13, 0)", "equivalent_wavevectors": 4, "frequency_cm-1": 52, "speed_km_per_s": 5.7, "lifetime_ps": 24, "percent_of_heat": 2.1}, {"branch": 2, "at": "q = (0, 1/13, 0)", "equivalent_wavevectors": 2, "frequency_cm-1": 21, "speed_km_per_s": 3.1, "lifetime_ps": 120, "percent_of_heat": 1.9}], "heat_capacity_weighted_anharmonic_linewidth_percent_of_frequency": 2.2, "cubic_forces_at_classical_thermal_displacements_percent_of_harmonic": 14, "four_phonon_percent_of_heat_carrying_phonons_scattering": 10, "tunnelling_percent_of_conductivity": 5}, "ground_state": {"method": "r²SCAN", "program": "dft", "energy_above_hull_meV_per_atom": 58, "magnetic_order": "none"}, "notes_on_the_results": {"notes": ["The conductivity would be 11% higher without four-phonon scattering, and unchanged in the relaxation-time approximation.", "Our own correction for the longest sound waves, which phono3py's mesh samples poorly, gives 14% of the conductivity.", "The grains' walls are taken to scatter every phonon. The conductivity in grains includes 0.35 W/(m K) of tunnelling, which was calculated again with the walls' scattering added to the modes' widths. The values by axis within one grain include tunnelling.", "Tunnelling isn't calculated again for the mean values without four-phonon scattering and with one isotope of each element, but is held at 0.35 W/(m K).", "By the fitted force constants, the lowest optical mode at Γ is 100 cm⁻¹, with 60% of its kinetic energy on Ta and 30% on Ga; and the lowest mode of the waves that double the cell, at the zone-boundary point q = (1, 0, 0), is 45 cm⁻¹, moving the atoms mostly along b, with 67% of its kinetic energy on Ta, 17% on Ga and 17% on O. A mode can be low because its atoms are heavy, so these shares needn't show which atom is held most loosely.", "A separate calculation of its harmonic spectrum, by frozen waves, found no imaginary mode at its own wavevectors.", "The remaining notes are on the crystal's structure and ground state.", "The crystal lies 58 meV per atom above another structure of this formula, one built by analogy with a form of InTaO₄, in space group P2/c."]}, "run_times": {"this_property": ["Drawing of randomly displaced supercells: 2 s on 4 vCPUs (AMD EPYC).", "r²SCAN single point, 92 runs: from 12 s (48 atoms, 4 k-points) to 24 s (48 atoms, 2×2×2 k-mesh) on 4 vCPUs (AMD EPYC), summing to 26 min.", "r²SCAN single point, 30 runs (60 atoms): from 7 s (2×2×2 k-mesh) to 17 s (12 k-points) on 16 vCPUs (AMD EPYC), summing to 4.8 min.", "r²SCAN DFPT permittivity and Born charges with their ground state (12 atoms, 72 k-points, further k-points of its own for the field's response): 10 s on 16 vCPUs (AMD EPYC).", "phono3py and FourPhonon, phonon Boltzmann transport with three-phonon scattering and randomly sampled four-phonon processes, after a fit of force constants to given forces (12 atoms, 910 three-phonon q-points): 9.5 min on 16 vCPUs (AMD EPYC).", "Together these used 5.6 vCPU-hours."]}}